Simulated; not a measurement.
{"title": "Hydrogen abstraction by a radical, on α-cristobalite SiO₂(101) with 4.9 single silanols per nm²: first SiH₂I₂ binds at O–H and loses I as HI; and in this step the radical H takes a hydrogen from the grafted group's central atom", "sort": "hydrogen abstraction by a radical", "process": "Steps of this sort occur in a plasma's half-cycle of atomic layer deposition. These molecules and this surface are one of many combinations that were calculated for comparison, and need not be a working process.", "equation": "O–SiH₂I* + H → O–SiHI* + H₂", "notation": "A star marks what is bound to the surface. The atoms before a grafted atom count the surface's hydrogens that its ligands have taken, and it may be bonded to more.", "surface": "α-cristobalite SiO₂(101) with 4.9 single silanols per nm², carrying the product of O–H* + SiH₂I₂ → O–SiH₂I* + HI. Its Si atom is bonded to one O of the face's own", "molecules": ["SiH₂I₂, diiodosilane", "H, hydrogen atom", "H₂, hydrogen"], "series": [{"series": "on several surfaces: first SiH₂I₂ binds at X–H and loses I as HI; and in this step the radical H takes a hydrogen from the grafted group's central atom", "what_changes": "the surface", "here": "α-cristobalite SiO₂(101) with 4.9 single silanols per nm²"}, {"series": "on α-cristobalite SiO₂(101) with 4.9 single silanols per nm²: first SiH₂I₂ binds at O–H and loses I as HI; and in this step the radical R takes a hydrogen from the grafted group's central atom", "what_changes": "the radical R", "here": "H"}], "method": {"slab": "The slab was cut from the bulk crystal, with two sheets of tetrahedra. Its lowest layers are held at the bulk's places, and their cut bonds are capped with H. Its top was annealed with the learned potential PET-MAD-S 1.6, and r²SCAN+rVV10 then chose among several forms. The cell has r²SCAN+rVV10's own lattice constants. For this record DFT relaxed all but the 40 held atoms of the slab's 115 (Si₃₃H₁₇O₆₄I), in a periodic cell of 12.86 by 12.86 Å at 99° (1.63 nm²) that is 25 Å high. Any DFT that went into making the slab beforehand, as for its lattice constants, was done in our DFT code, another plane-wave PAW code.", "dft": "Plane-wave PAW DFT in VASP 6.6.1, with a cutoff of 500 eV, the Γ point alone, Gaussian smearing of 0.01 eV and a dipole correction. Each gas is one molecule in a box, at the same cutoff. The PAW datasets are VASP's H_GW, I, O_GW_new and Si, whose projectors are applied in real space on slabs. Structures were converged on r²SCAN+rVV10's own forces, to 0.03 eV/Å unless a doubt says otherwise, by our optimiser, in which a learned potential only chooses the next point. Each energy is then a single point from a fresh start, with its total moment held at a whole number. Where a closed shell on a slab had orbitals that polarise easily, or a narrow gap, a start with opposed moments was tried too, and a triplet if that won, if the gap was narrow or, in r²SCAN+rVV10, if one atom had filled and empty levels close together. A molecule with a small gap was tried at other total moments. Other methods began from r²SCAN+rVV10's moments, and on a slab kept an open shell's total. The lowest state is given, and that search can miss a lower one. The values in HSE06-D3(BJ), rev-vdW-DF2 and RPBE are such single points on r²SCAN+rVV10's structures, and not those methods' own minima or saddles. RPBE has no dispersion term, so can put a state that dispersion binds, as it does a large adsorbed molecule, far too high. Short launches in RPBE start each run, seed its spins, and print the charges of r²SCAN+rVV10's orbitals, which they then hold still. Their energies and forces, of which VASP can warn, aren't used.", "search": "The radical was set down by rule at the 2 most open sites, and the path was sought in DFT from there, with no wider search. Another path, or another reaction altogether, may exist.", "clusters": "A value “on a cluster” is the slab's in HSE06-D3(BJ), plus the named method's less HSE06-D3(BJ)'s on H4IOSi, which is cut from each structure around the reacting atoms, with H on its 1 cut bonds. A gas is its own cluster. Those runs are PySCF's, all-electron and scalar-relativistic (X2C), with density fitting and no counterpoise correction. The functionals are in x2c-TZVPPall with added diffuse functions, and the VV10 and rVV10 terms are evaluated on densities that were converged without them. CCSD(T) is on restricted Hartree–Fock orbitals in x2c-TZVPPall, with a frozen core, and without the empty natural orbitals that MP2 and HSE06 hardly fill. MP2 adds those orbitals and the step to x2c-QZVPPall with diffuse functions, without extrapolating. Whatever the cluster leaves out, such as most of a molecule's binding by dispersion, stays the hybrid's. As a test of the cut, the change from r²SCAN+rVV10 to HSE06-D3(BJ) in the reaction energy differs by 0.02 eV between cluster and slab, or 3% of that value. In six other cases, ωB97M-V's values on a cluster lay a mean 0.07 eV (6%) from its values on the whole slab in our DFT code, mostly binding more, and 0.19 eV (25%) for one adsorption.", "zero_point_terms": "They are harmonic, from the vibrations of 6 atoms at and around the reacting bonds, with all the others held. Each is for r²SCAN+rVV10's own states, and needn't suit a method whose value is between others. DFT's are from central differences of 0.03 Å, which soften the turning of an X–H, so that a free H₂'s or HF's reads up to about 200i cm⁻¹. "}, "known_errors": ["This sort of step hasn't been checked against measurements. Where 17 of our saddles' energies from the gas were set against experiments, mostly for small molecules on silicon and metals, r²SCAN+rVV10 was off by 0.38 eV on average (70% of their mean size), and too low in 16. On the same structures the error was 0.30 eV (55%) in rev-vdW-DF2, 0.28 eV (51%) in RPBE. These checks, and any counts of repeated searches, are from calculations in our DFT code, another code. On our DFT code's structures for 81 cases, VASP's barriers and energies differed from that code's by a mean 0.016 eV in r²SCAN+rVV10 (1.4% of their mean size), by 0.009 eV or less in HSE06-D3(BJ) and RPBE (under 1%), and by 0.031 eV in rev-vdW-DF2 (3%). In the 38 quickest of 64 cases that were repeated whole, r²SCAN+rVV10's values differed by a median 0.013 eV (1%). But three of those searches ended with another path or site, and had values up to fourfold, or 1.5 eV, apart.", "In our DFT code, a finer k-mesh moved barriers and reaction energies by under 0.01 eV on average (under 1%), and by 0.17 eV at most.", "Energies are electronic ones, extrapolated to no smearing, with no zero-point, thermal or entropy terms and no spin–orbit coupling. They hold for this slab and coverage, and the slab's size wasn't varied for this case."], "reacting_bonds": {"site_and_mechanism": "from a SiH₂ bonded to one I and one O", "bonds_to_form": ["H116–H113"], "bonds_to_break": ["Si112–H113"]}, "outcome": "No barrier was found along this path. DFT followed it downhill to the reacted state. It starts 0.09 eV below the reactants apart, with the gas's nearest atom 2.0 Å from one of the surface's. The path's largest rise is from the path's end to the products apart.", "values": [{"quantity": "barrier from the path's start to its end", "definition": "No saddle was found, in r²SCAN+rVV10. The other methods didn't test that.", "eV": {"r²SCAN+rVV10": 0.0}}, {"quantity": "largest rise", "definition": "Each method's own largest rise from one state to a later one, between the reactants and the products, among the states that it calculated. In r²SCAN+rVV10 it's from the path's end to the products apart.", "eV": {"r²SCAN+rVV10": 0.09, "CCSD(T) on a cluster": 0.1, "HSE06-D3(BJ)": 0.11, "rev-vdW-DF2": 0.09, "RPBE": 0.0, "ωB97M-V on a cluster": 0.1}, "agreement": "The slab's 3 methods with dispersion span 0.02 eV.", "zero_point_term_to_add_eV": {"r²SCAN+rVV10": -0.04}}, {"quantity": "reaction energy", "definition": "The energy of the products apart less that of the reactants apart. It's negative where the step releases energy. The surface after was relaxed from this path's end, and may not be in its lowest form.", "eV": {"r²SCAN+rVV10": -0.75, "CCSD(T) on a cluster": -0.62, "HSE06-D3(BJ)": -0.65, "rev-vdW-DF2": -0.9, "RPBE": -0.86, "ωB97M-V on a cluster": -0.58}, "agreement": "The slab's 3 methods with dispersion agree on the sign, and span 0.25 eV, or 33% of r²SCAN+rVV10's value. RPBE, without dispersion, has the same sign as r²SCAN+rVV10.", "zero_point_term_to_add_eV": {"r²SCAN+rVV10": 0.01}}, {"quantity": "reaction energy before anything leaves", "definition": "The energy of the path's end less that of the reactants apart.", "eV": {"r²SCAN+rVV10": -0.84, "CCSD(T) on a cluster": -0.72, "HSE06-D3(BJ)": -0.76, "rev-vdW-DF2": -1.0, "RPBE": -0.84, "ωB97M-V on a cluster": -0.69}, "agreement": "The slab's 3 methods with dispersion agree on the sign, and span 0.24 eV, or 29% of r²SCAN+rVV10's value. RPBE, without dispersion, has the same sign as r²SCAN+rVV10.", "zero_point_term_to_add_eV": {"r²SCAN+rVV10": 0.05}}, {"quantity": "desorption energy of what leaves", "definition": "The energy of the products apart less that of the path's end. It includes the surface's relaxation afterwards, and no barrier to it was searched for.", "eV": {"r²SCAN+rVV10": 0.09, "CCSD(T) on a cluster": 0.1, "HSE06-D3(BJ)": 0.11, "rev-vdW-DF2": 0.09, "RPBE": -0.02, "ωB97M-V on a cluster": 0.1}, "agreement": "The slab's 3 methods with dispersion agree on the sign, and span 0.02 eV.", "zero_point_term_to_add_eV": {"r²SCAN+rVV10": -0.04}}], "notes": ["A separate search over sites and conformers found no product of this equation alone that lies more than 0.05 eV below this path's.", "HSE06-D3(BJ)'s exact exchange is on VASP's coarser grid (PRECFOCK = Fast). "], "states": {"about": "All of these are r²SCAN+rVV10's, unless a key names another method. An atom's number is its place in the cell, and a bonded neighbour is any atom within about 1.3 times the sum of the covalent radii, which at a saddle can be a mere contact. Energies count from the surface before the step, with any arriving gas far away. Stiff vibrations are the harmonic ones above 1300 cm⁻¹, of the atoms around the reacting bonds alone. An atom's moment is that within its Voronoi cell. A slab's gap and edges are those of the whole thin slab at its k-points, surface states and underside included, so they aren't the material's own. Where a molecule has no bound empty level, its LUMO is a state of its box. The dipole is the whole cell's, and is positive where its positive end is on top. Bader's charges are from VASP's smooth valence density, in basins that critic2 found, and in tests lay up to 0.23 e from those of our DFT code (about 6% of Si's, and 10% of H's). ", "in_order": [{"state": "the surface before the step", "is": "a minimum", "lengths_Å": {"Si112–H113": 1.47}, "stiff_vibrations_per_cm": [2262, 2278], "bonded_neighbours_Å": {"Si112": "H113 1.47, H114 1.47, O105 1.61, I115 2.47", "H113": "Si112 1.47"}, "bader_charges_e": {"Si112": 2.68, "H113": -0.62}, "gap_eV": {"r²SCAN+rVV10": 5.65, "HSE06-D3(BJ)": 6.28}, "band_edges_from_the_vacuum_eV": {"r²SCAN+rVV10": {"highest_filled": -7.12, "lowest_empty": -1.46}, "HSE06-D3(BJ)": {"highest_filled": -7.59, "lowest_empty": -1.31}}, "dipole_e_Å": 0.01}, {"state": "the arriving gas", "is": "an atom of H", "bonded_neighbours_Å": {"H116": "none"}, "bader_charges_e": {"H116": 0.0}, "moments_muB": {"molecule": 1.0, "H116": 1.0}}, {"state": "the path's start", "is": "no minimum, but the point from which DFT's free relaxation began, as a rule placed it", "energy_eV": -0.09, "lengths_Å": {"H116–H113": 2.04, "Si112–H113": 1.48}}, {"state": "the path's end", "is": "a minimum", "energy_eV": -0.84, "lengths_Å": {"H116–H113": 0.75, "Si112–H113": 5.12}, "stiff_vibrations_per_cm": [2155, 4332], "bonded_neighbours_Å": {"Si112": "H114 1.49, O105 1.62, I115 2.48", "H113": "H116 0.75", "H116": "H113 0.75"}, "bader_charges_e": {"Si112": 1.97, "H113": 0.0, "H116": 0.0}, "moments_muB": {"cell": 1.0, "Si112": 0.62, "I115": 0.13, "H114": 0.12}, "gap_eV": {"r²SCAN+rVV10": 2.24, "HSE06-D3(BJ)": 2.74}, "dipole_e_Å": -0.02}, {"state": "the surface after the step", "is": "a minimum", "stiff_vibrations_per_cm": [2154], "bonded_neighbours_Å": {"Si112": "H114 1.49, O105 1.62, I115 2.49"}, "bader_charges_e": {"Si112": 1.97}, "moments_muB": {"cell": 1.0, "Si112": 0.62, "I115": 0.13, "H114": 0.12}, "gap_eV": {"r²SCAN+rVV10": 2.24, "HSE06-D3(BJ)": 2.74}, "band_edges_from_the_vacuum_eV": {"r²SCAN+rVV10": {"highest_filled": -5.69, "lowest_empty": -3.44}, "HSE06-D3(BJ)": {"highest_filled": -6.1, "lowest_empty": -3.36}}, "dipole_e_Å": -0.03}, {"state": "the leaving gas", "is": "a molecule of H₂", "lengths_Å": {"H116–H113": 0.74}, "stiff_vibrations_per_cm": [4387], "bonded_neighbours_Å": {"H113": "H116 0.74", "H116": "H113 0.74"}, "bader_charges_e": {"H113": 0.0, "H116": 0.0}, "homo_lumo_gap_eV": {"r²SCAN+rVV10": 10.86, "HSE06-D3(BJ)": 11.46}}]}, "structures": {"about": "Positions in Å of the reacting groups and the atoms that hold them, with the vacuum along +z. The slab is periodic in its plane, so two bonded atoms may be printed a cell apart. The minima and saddles are r²SCAN+rVV10's.", "the path's start": "O105 4.96 11.58 14.19; Si112 4.25 11.01 15.52; H113 3.24 9.97 15.23; H114 5.27 10.54 16.46; I115 3.05 12.85 16.65; H116 1.78 8.55 15.30", "the path's end": "O105 4.98 11.58 14.20; Si112 4.11 11.00 15.44; H113 -0.38 8.58 15.03; H114 5.07 10.38 16.40; I115 3.03 12.88 16.64; H116 -0.91 8.97 14.69"}, "run_times": ["search for the lowest product with the learned potential PET-MAD and D3(BJ), 2 runs (116 to 117 atoms): 375 to 468 s each on 16 vCPUs (AMD EPYC, Intel Xeon).", "first guesses at the step's saddles with the learned potential PET-MAD and D3(BJ) (117 atoms): 406 s on 16 vCPUs (AMD EPYC).", "relaxations with a learned potential, and not DFT (115 atoms): 37 s on one shared H100.", "checks of the proposed structures with the learned potential PET-MAD and D3(BJ) (117 atoms): 46 s on 8 vCPUs (AMD EPYC).", "single points of a molecule or a capped cluster in HSE06-D3(BJ), ωB97M-V, r²SCAN+rVV10, in a triple-zeta basis, in PySCF, 5 runs (1 to 7 atoms): 4 to 78 s each on 8 vCPUs (AMD EPYC, Intel Xeon).", "CCSD(T) of a molecule or a capped cluster in a triple-zeta basis, with MP2 in a quadruple-zeta one, in PySCF, 3 runs (1 to 6 atoms): 3 to 33 s each on 8 vCPUs (AMD EPYC, Intel Xeon).", "CCSD(T) of a molecule or a capped cluster in a triple-zeta basis, with MP2 in a quadruple-zeta one, in PySCF, 2 runs (5 to 7 atoms): 94 to 109 s each on 16 vCPUs (AMD EPYC)."]}